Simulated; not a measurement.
{"formula": "LiMgPtSb", "space_group": "F-43m", "property": "Mössbauer parameters", "of": {"nucleus": "121Sb"}, "method": {"name": "r²SCAN", "program": "dft", "known_error": "In our tests its isomer shifts missed 16 measured ones by 0.5 mm/s on average, and its quadrupole couplings missed 83 measured ones of various elements, three of them Sb's, by 10% in the median."}, "notes": ["The parameters are for atoms at rest. Velocities are for the γ ray of 37.13 keV.", "The isomer shift is against InSb, from the density at the nucleus by a straight line that is fitted to the measured shifts of 16 sites. In our tests that line put InSb itself at +0.47 mm/s, and not at zero. How well it ranks similar crystals hasn't been tested.", "The values leave out spin–orbit coupling."], "structure": {"cell": {"a": 6.481}, "sites": [["Li", "4a", 0, 0, 0], ["Mg", "4c", 0.25, 0.25, 0.25], ["Pt", "4b", 0.5, 0.5, 0.5], ["Sb", "4d", 0.75, 0.75, 0.75]], "relaxed_in": "r²SCAN", "starting_structure": "a calculated one from the Materials Project"}, "values": {"sites": {"Sb": {"isomer_shift_mm_per_s": 1.33, "quadrupole_coupling_mm_per_s": 0}}}, "ground_state": {"method": "r²SCAN", "program": "dft", "energy_above_hull_meV_per_atom": 132, "magnetic_order": "none"}, "notes_on_the_results": {"notes": ["By Löwdin's projections, Sb's valence shell holds 1.67 s and 4.26 p electrons. These counts move charge from anions to cations, so they compare only between sites with like neighbours, and to about 0.03 electron. In a few test crystals an s electron was worth about −19 mm/s of shift, and a p electron +1."]}, "run_times": {"this_property": ["r²SCAN single point with electric field gradients, 2 runs (4 atoms): 11 s (18×18×18 k-mesh) and 23 s (25×25×25 k-mesh) on 4 vCPUs (AMD EPYC).", "r²SCAN single point (4 atoms, 15×15×15 k-mesh): 11 s on 4 vCPUs (AMD EPYC).", "Together these used 3.0 vCPU-minutes."]}}